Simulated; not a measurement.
{"formula": "Sc2IrPd", "space_group": "Fm-3m", "property": "relaxed structure and formation energy", "method": {"name": "r²SCAN", "program": "our DFT code", "known_error": "On alloys and other crystals with few anions or none in our tests, it missed measured formation enthalpies by 0.05 eV per atom and volumes by 1.5% on average. Its competing phases and elements may have used one too. Put on one zero, their energies agreed within 0.13 meV per atom in nine of ten, but about one magnetic run in fifty ended in another state."}, "notes": ["A learned potential took the relaxation's first steps, and DFT finished it. No distortion of lower symmetry was looked for, except any that an order of spins or orbitals brings, so the crystal may be unstable against one.", "The values with spin–orbit coupling rest on a further run, with no atom moved. All the others leave it out. In our tests on six compounds, our DFT code and VASP differed by 0.01 eV per atom on average in the coupling's effect on the formation energy.", "The hull is built from a list of measured and predicted phases of these elements, in the same method. Most of those were relaxed by a learned potential and then loosely by DFT, which in a few left the potential's cell as it was.", "In our tests the cohesive energies of 22 transition metals missed by 0.4 eV per atom on average, and a compound carries its elements' errors in proportion.", "The states at the Fermi level are averaged over about 0.1 eV.", "The formation energy is relative to hcp Sc (ferromagnetic in r²SCAN, unlike the real metal; the moments lower that metal by about 40 meV per Sc atom), fcc Ir and fcc Pd (ferromagnetic in r²SCAN, unlike the real metal; the moments lower that metal by about 10 meV per Pd atom).", "The relaxed crystal is itself among the listed phases, one from the Materials Project."], "structure": {"cell": {"a": 6.498}, "sites": [["Sc", "8c", 0.25, 0.25, 0.25], ["Ir", "4a", 0, 0, 0], ["Pd", "4b", 0.5, 0.5, 0.5]], "relaxed_in": "r²SCAN", "before_relaxation": {"source": "a calculated one from the Alexandria database", "space_group": "Fm-3m", "cell": {"a": 6.534}, "sites": [["Sc", "8c", 0.25, 0.25, 0.25], ["Ir", "4a", 0, 0, 0], ["Pd", "4b", 0.5, 0.5, 0.5]]}}, "values": {"formation_energy_eV_per_atom": -1.041, "energy_above_hull_meV_per_atom": 0, "cohesive_energy_eV_per_atom": 5.86, "band_gap_eV": 0.0, "states_at_fermi_level_per_eV_per_atom": 0.47, "unenhanced_sommerfeld_coefficient_mJ_per_K2_per_mol_of_atoms": 1.12, "density_g_per_cm3": 9.41, "volume_Å3_per_atom": 17.15, "magnetic_order": "none", "formation_energy_with_spin_orbit_eV_per_atom": -1.028, "band_gap_with_spin_orbit_eV": 0.0, "states_at_fermi_level_with_spin_orbit_per_eV_per_atom": 0.51, "dimensions_of_bonding": 3, "is_polar": false, "nearest_neighbours_Å": {"Sc–Ir": 2.81, "Sc–Pd": 2.81}, "neighbours": {"Sc": "4 Ir at 2.81 Å, 4 Pd at 2.81 Å and 6 Sc at 3.25 Å", "Ir": "8 Sc at 2.81 Å and 6 Pd at 3.25 Å", "Pd": "8 Sc at 2.81 Å and 6 Ir at 3.25 Å"}, "lowest_mixture_of_other_formulas": [{"formula": "Sc3Ir2Pd", "space_group": "P4/mmm", "share_of_atoms": 0.667, "formation_energy_eV_per_atom": -1.06, "structure_is_from": "Alexandria"}, {"formula": "Sc6IrPd5", "space_group": "Cmmm", "share_of_atoms": 0.333, "formation_energy_eV_per_atom": -0.952, "structure_is_from": "Alexandria"}], "energy_above_that_mixture_meV_per_atom": -17}, "notes_on_the_results": {"notes": ["Another structure of this formula, one from Alexandria in space group P4/mmm, lies 17 meV per atom above the crystal.", "No lower state came from starting with parallel or opposed spins."]}, "run_times": {"relaxation_and_ground_state": ["The learned potential PET-MAD, first guess at the structure, which DFT may not use (4 atoms): 12 s on 4 vCPUs (AMD EPYC).", "Our DFT code, r²SCAN single point, 7 runs: from 5 s (4 atoms, 8×8×8 k-mesh, light settings) to 15 s (8 atoms, 256 k-points, spin-polarised, light settings) on 4 vCPUs (AMD EPYC), summing to 56 s.", "Our DFT code, r²SCAN relaxation, 2 runs (4 atoms, 4 steps): 8 s (8×8×8 k-mesh) and 12 s (15×15×15 k-mesh) on 4 vCPUs (AMD EPYC).", "Our DFT code, r²SCAN single point with band energies (4 atoms, 9×9×9 k-mesh, bands at 108 k-points): 8 s on 4 vCPUs (AMD EPYC).", "Our DFT code, r²SCAN single point with density of states (4 atoms, 2,000 k-points): 7 s on 4 vCPUs (AMD EPYC).", "Our DFT code, r²SCAN+SOC single point with density of states (4 atoms, 2,000 k-points): 9 s on 16 vCPUs (AMD EPYC).", "Together these used 9.3 vCPU-minutes."]}}